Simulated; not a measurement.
{"formula": "Th6Cd23", "space_group": "Fm-3m", "property": "electric field gradients and quadrupole couplings", "method": {"name": "r²SCAN", "program": "dft", "known_error": "These runs use the DFT code's usual PAW data, as the ground state did."}, "notes": ["The gradients are for atoms at rest. Vzz is the tensor's principal value of largest size. A coupling is the size of eQVzz/h, for the isotope's tabulated quadrupole moment Q (Stone, IAEA, INDC(NDS)-0833, 2021). A site's number counts its element's sites in the structure's order.", "Spin–orbit coupling is left out, which can move the gradients at and beside Th. In our tests it moved some heavy elements' by next to nothing, and Bi's in Bi₂Se₃ by over half.", "We haven't compared a gradient at Th with measurement, so the known error doesn't cover it.", "The gradients are those of the magnetic state, whose order, uneven filling of the orbitals or slight distortion can give a site a gradient or an asymmetry that the structure's symmetry forbids. Where it makes a site's atoms differ, the largest is given. An NQR line leaves out the hyperfine field of that order, which would split it."], "caution": "The crystal's structure or ground state is in some doubt; see the notes after the results.", "values": {"sites": {"Th": {"Vzz_1e21_V_per_m2": 25.2, "asymmetry": 0.0, "Vzz_axis": "along ⟨100⟩", "isotope": "229Th", "quadrupole_coupling_size_MHz": 1894, "highest_NQR_line_MHz": 568}, "Cd1": {"Vzz_1e21_V_per_m2": 0.0}, "Cd2": {"Vzz_1e21_V_per_m2": -7.83, "asymmetry": 0.58}, "Cd3": {"Vzz_1e21_V_per_m2": -0.93, "asymmetry": 0.0}, "Cd4": {"Vzz_1e21_V_per_m2": 0.04}}}, "structure": {"cell": {"a": 14.019}, "sites": [["Th", "24e", 0.3063, 0, 0], ["Cd", "4a", 0, 0, 0], ["Cd", "24d", 0, 0.25, 0.25], ["Cd", "32f", 0.1203, 0.1203, 0.1203], ["Cd", "32f", 0.3315, 0.3315, 0.3315]], "relaxed_in": "r²SCAN", "starting_structure": "a calculated one from the Materials Project"}, "ground_state": {"method": "r²SCAN", "program": "dft", "energy_above_hull_meV_per_atom": 18, "magnetic_order": "ferromagnetic"}, "notes_on_the_results": {"notes": ["Among the atoms of Th, Vzz lies along 3 different directions.", "At Cd2, Cd3 and Cd4, a coarser mesh of k-points may change the gradient by up to a quarter, or by 0.04 × 10²¹ V/m² where it is small.", "At Cd4 the asymmetry comes out as 0.00. Only Vzz is given as a value, and it shows only that the gradient is near zero, since in a metal so small a one may be mostly the k-mesh's noise.", "The remaining notes are on the crystal's structure and ground state.", "DFT often gives a metal weak moments that the real one lacks, so this one's may not be real."]}, "run_times": {"this_property": ["r²SCAN single point with electric field gradients (29 atoms, 6×6×6 k-mesh, spin-polarised): 8.0 min on 16 vCPUs (Intel Xeon).", "r²SCAN single point with electric field gradients on a coarser k-mesh as a check (29 atoms, 5×5×5 k-mesh, spin-polarised): 3.8 min on 4 vCPUs (Intel Xeon).", "Together these used 2.4 vCPU-hours."]}}